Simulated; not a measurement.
{"formula": "Mo3Ir", "space_group": "Pm-3n", "property": "surface energy and work function", "of": {"face": "(1 0 0)", "termination": "half a plane of Mo, with Mo2Ir at 1.24 Å beneath it as cut"}, "method": {"name": "r²SCAN on a slab", "program": "dft", "known_error": "In our r²SCAN tests, work functions were 0.2 eV too low on average and up to 0.7 (37 faces of 16 crystals), and five elements' mean surface energies within 21% of measurement; compounds' are untested."}, "notes": ["The surface stress is rough: in our test on one face of a metal, it went from 0.8 to 1.9 N/m with the mesh and the thickness.", "The cut leaves half of one plane on each side, and a face that ends in a whole plane can have very different values.", "The cut breaks 36.5 Mo–Mo (2.48 to 3.04 Å) and 24.3 Mo–Ir (2.78 Å) bonds per nm², for the two new faces together.", "The slab is bare and stoichiometric. A learned potential (PET-OMat) chose its cut and starting positions, from which r²SCAN relaxed it. A reconstruction may have been missed, and no other thickness was tried.", "The values leave out spin–orbit coupling."], "values": {"surface_energy_J_per_m2": 3.01, "work_function_eV": 4.5, "tensile_surface_stress_averaged_over_directions_N_per_m": 3.1, "outer_atoms_move_out_from_slab_middle_A": {"Mo": -0.19}}, "structure": {"cell": {"a": 4.967}, "sites": [["Mo", "6c", 0.25, 0, 0.5], ["Ir", "2a", 0, 0, 0]], "relaxed_in": "r²SCAN", "starting_structure": "a calculated one from the Materials Project", "slab": {"atoms": 48, "thickness_A": 14.9, "surface_cell": {"a": 7.02, "b": 7.02, "gamma": 90.0}}}, "ground_state": {"method": "r²SCAN", "program": "dft", "energy_above_hull_meV_per_atom": 75, "magnetic_order": "none"}, "notes_on_the_results": {"notes": ["Another cut of this face gives 3.0 J/m², as the mean of its two sides."]}, "run_times": {"this_property": ["The learned potential PET-OMat, first guess at the structure, which DFT may not use (8 atoms): 9 s on 4 vCPUs (AMD EPYC).", "The learned potential PET-OMat, screening and relaxations of candidate slabs, 3 runs (at most 112 atoms): from 48 s (1 face) to 99 s (8 faces) on 16 vCPUs, summing to 3.3 min.", "r²SCAN relaxation in a fixed cell, 6 runs (cell with vacuum): from 2.5 min (24 atoms, 48 k-points, 6 steps) to 23 min (64 atoms, 18 k-points, 17 steps) on 16 vCPUs (AMD EPYC), summing to 49 min.", "r²SCAN single point, 8 runs: from 22 s (16 atoms, 836 k-points) to 10 min (64 atoms, 40 k-points, cell with vacuum) on 16 vCPUs (AMD EPYC), summing to 16 min.", "r²SCAN single point, 4 runs: from 24 s (8 atoms, 1,694 k-points) to 94 s (16 atoms, 896 k-points) on 4 vCPUs, summing to 4.0 min.", "Together these used 18 vCPU-hours.", "These runs were for 6 cuts of its faces together."]}}